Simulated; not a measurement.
{"formula": "PdCrF6", "space_group": "P-1", "property": "lattice thermal conductivity", "of": {"temperature_K": 600}, "method": {"name": "the phonons' Boltzmann equation with three-phonon, four-phonon and isotope scattering but none by spins, and wave-like tunnelling between branches, on forces from r²SCAN+U", "program": "The DFT code, phono3py 4.13 and FourPhonon 1.3, with our own scripts for the force constants", "known_error": "In our test of r²SCAN near 300 K on 7 crystals with such strongly damped phonons, it was typically a factor of 1.4 from the measured value, and mostly too low. None of those was a metal or a magnet, or held hydrogen."}, "notes": ["The crystal is taken as perfectly ordered, and any mixing of its elements on one kind of site, as in a solid solution, would usually lower the conductivity, and greatly if their masses differ widely.", "The conductivity is a mean over directions, for the perfect lattice as it is at 0 K, whether or not that survives to this temperature.", "The force constants were fitted to the forces in 86 randomly displaced supercells, with Born charges found by perturbation theory with PBEsol+U, on the crystal as relaxed in that, with a U of 2.8 eV on Cr and 3.5 eV on Pd.", "The forces are those of the antiferromagnetic state that was calculated, at 0 K. Heat that the spins carry is left out, and so is their scattering of phonons. That scattering would lower the lattice's part, above all where the spins are disordered. In our test at 300 K, MnF₂, MnO and MnTe, and NiO and Fe₂O₃ with a U, came out at 0.7 to 1.4 times their measured conductivities, but Cr₂O₃ at 3.4 times.", "The strongest bonds set the cubic forces' share, which says little of a loosely held atom.", "The carriers' medians are weighted by the heat that each mode carries, and that of the free path needn't be the product of the other two. These medians follow whichever modes still carry the heat, so more scattering can raise them.", "Branches are counted from the lowest at each wavevector.", "The phonons' mesh has 1,331 wavevectors, and a listed mode's share of the heat is that of all its equivalent wavevectors together. The modes nearest Γ also stand for the longer waves that the mesh misses, so their shares, and those of the lowest frequencies, depend on the mesh.", "Tunnelling between branches is in the conductivity, and is left out of the shares of the heat and of the medians.", "An element's sites are numbered in the order in which the structure lists them.", "The heat capacity and the diffusivity too are the vibrations' alone.", "Wavevectors q are in the reciprocal axes of the conventional cell.", "The remaining notes are on the crystal's structure and ground state.", "r²SCAN+U can choose the wrong magnetic order, or give one to a crystal that really has none."], "caution": "Some of these results are doubtful; see the notes after them.", "structure": {"cell": {"a": 4.885, "b": 4.906, "c": 5.301, "alpha": 63.32, "beta": 89.68, "gamma": 61.19}, "sites": [["Pd", "1a", 0, 0, 0], ["Cr", "1f", 0.5, 0, 0.5], ["F", "2i", 0.1105, 0.1503, 0.253], ["F", "2i", 0.2517, 0.1565, 0.7422], ["F", "2i", 0.4269, 0.4607, 0.2674]], "relaxed_in": "r²SCAN+U (U = 1 eV on Cr)", "starting_structure": "a calculated one, made by putting other elements into a structure from the Materials Project or the Crystallography Open Database and relaxing it with the learned potential PET-OMat"}, "values": {"conductivity_W_per_m_K": 4.7, "conductivity_by_axis_W_per_m_K": {"a": 4.5, "b": 3.8, "c": 5.6}, "principal_conductivities_W_per_m_K": [3.7, 4.5, 6.0], "isotopically_pure_conductivity_W_per_m_K": 4.7, "conductivity_in_100_nm_grains_W_per_m_K": 4.0, "conductivity_by_axis_within_one_100_nm_grain_W_per_m_K": {"a": 3.9, "b": 3.2, "c": 4.9}, "frequency_below_which_heat_is_carried_in_100_nm_grains_cm-1": {"50%": 80, "90%": 205}, "percent_of_heat_by_the_lowest_three_branches_in_100_nm_grains": 81, "lattice_thermal_diffusivity_mm2_per_s": 1.4, "isochoric_heat_capacity_MJ_per_m3_K": 3.28, "heat_carriers": {"median_free_path_nm": 11, "median_speed_km_per_s": 3.2, "median_lifetime_ps": 3.2, "percent_of_heat_capacity_that_carries_half_the_heat": 2.1}, "frequency_below_which_heat_is_carried_cm-1": {"50%": 73, "90%": 186}, "percent_of_heat_by_frequency_cm-1": {"0 to 50": 30, "50 to 100": 43, "100 to 150": 13, "150 to 200": 5, "200 to 250": 2, "250 to 300": 1, "300 to 350": 2, "over 350": 4}, "percent_of_heat_by_branch": {"1": 34, "2": 30, "3": 20, "4": 2, "5": 1, "6": 1, "7 to 24": 11}, "modes_that_carry_the_most_heat": [{"branch": 1, "at": "q = (1/11, 1/11, 0)", "equivalent_wavevectors": 2, "frequency_cm-1": 22, "speed_km_per_s": 4.5, "lifetime_ps": 24, "percent_of_heat": 1.4}, {"branch": 3, "at": "q = (0, 0, 1/11)", "equivalent_wavevectors": 2, "frequency_cm-1": 32, "speed_km_per_s": 5.1, "lifetime_ps": 18, "percent_of_heat": 1.2}, {"branch": 3, "at": "q = (1/11, 0, 0)", "equivalent_wavevectors": 2, "frequency_cm-1": 28, "speed_km_per_s": 3.9, "lifetime_ps": 24, "percent_of_heat": 1.0}, {"branch": 3, "at": "q = (1/11, 1/11, 0)", "equivalent_wavevectors": 2, "frequency_cm-1": 30, "speed_km_per_s": 4.6, "lifetime_ps": 16, "percent_of_heat": 1.0}, {"branch": 1, "at": "q = (1/11, 0, 0)", "equivalent_wavevectors": 2, "frequency_cm-1": 24, "speed_km_per_s": 4.5, "lifetime_ps": 16, "percent_of_heat": 1.0}, {"branch": 2, "at": "q = (0, 1/11, 0)", "equivalent_wavevectors": 2, "frequency_cm-1": 17, "speed_km_per_s": 2.5, "lifetime_ps": 54, "percent_of_heat": 0.9}, {"branch": 2, "at": "q = (0, 0, 1/11)", "equivalent_wavevectors": 2, "frequency_cm-1": 24, "speed_km_per_s": 4.3, "lifetime_ps": 18, "percent_of_heat": 0.9}, {"branch": 3, "at": "q = (0, 1/11, 1/11)", "equivalent_wavevectors": 2, "frequency_cm-1": 29, "speed_km_per_s": 4.6, "lifetime_ps": 14, "percent_of_heat": 0.9}], "heat_capacity_weighted_anharmonic_linewidth_percent_of_frequency": 5.3, "cubic_forces_at_classical_thermal_displacements_percent_of_harmonic": 27, "four_phonon_percent_of_heat_carrying_phonons_scattering": 12, "tunnelling_percent_of_conductivity": 12}, "ground_state": {"method": "r²SCAN+U", "program": "dft", "energy_above_hull_meV_per_atom": 42, "magnetic_order": "antiferromagnetic"}, "notes_on_the_results": {"notes": ["The direction of the lowest principal value lies 19° from b.", "The conductivity would be 13% higher without four-phonon scattering, and 1% lower in the relaxation-time approximation.", "Our own correction for the longest sound waves, which phono3py's mesh samples poorly, gives 7% of the conductivity.", "The grains' walls are taken to scatter every phonon. The conductivity in grains includes 0.55 W/(m K) of tunnelling, which was calculated again with the walls' scattering added to the modes' widths. The values by axis within one grain include tunnelling.", "Tunnelling isn't calculated again for the mean values without four-phonon scattering and with one isotope of each element, but is held at 0.55 W/(m K).", "By the fitted force constants, the lowest optical mode at Γ is 148 cm⁻¹, with 100% of its kinetic energy on F (50% on F2 and 41% on F1); and the lowest mode of the waves that double the cell, at q = (0, 1/2, 0), is 71 cm⁻¹, moving the atoms mostly along c, with 47% of its kinetic energy on Pd, 33% on F (17% on F1 and 15% on F2) and 19% on Cr. A mode can be low because its atoms are heavy, so these shares needn't show which atom is held most loosely.", "At 600 K its phonons are strongly damped. Heat then also shifts their frequencies, which is left out, and can change the value by a third or more.", "A separate calculation of its harmonic spectrum, by frozen waves, found no imaginary mode at its own wavevectors.", "The remaining notes are on the crystal's structure and ground state.", "The crystal has moments on Pd, which has no U, and in our tests on such compounds the gap in r²SCAN+U was typically a third of HSE06's."]}, "run_times": {"this_property": ["Drawing of randomly displaced supercells: 2 s on 4 vCPUs (Intel Xeon).", "r²SCAN+U single point, 90 runs (spin-polarised): from 14 s (48 atoms, 12 k-points) to 85 s (80 atoms, 18 k-points) on 16 vCPUs (AMD EPYC), summing to 49 min.", "PBEsol+U single point, 6 runs (16 atoms, spin-polarised): from 10 s (32 k-points, light settings) to 49 s (210 k-points) on 4 vCPUs, summing to 2.5 min.", "PBEsol+U search for the lowest filling of the orbitals, 2 runs (16 atoms, 18 k-points, spin-polarised, light settings): 4 to 18 s each on 4 vCPUs.", "PBEsol+U relaxation (16 atoms, 96 k-points, spin-polarised, 7 steps): 22 s on 16 vCPUs (Intel Xeon 6975P-C).", "PBEsol+U single point with band energies, 2 runs (16 atoms, 210 k-points, spin-polarised): 25 s (bands at 75 k-points) and 56 s (bands at 356 k-points) on 4 vCPUs (AMD EPYC 9R45).", "PBEsol+U DFPT permittivity and Born charges with their ground state (16 atoms, 120 k-points, further k-points of its own for the field's response, spin-polarised): 29 s on 16 vCPUs (AMD EPYC).", "phono3py and FourPhonon, phonon Boltzmann transport with three-phonon scattering and randomly sampled four-phonon processes, after a fit of force constants to given forces (8 atoms, 1,331 three-phonon q-points): 12 min on 16 vCPUs (AMD EPYC).", "Together these used 17 vCPU-hours."]}}